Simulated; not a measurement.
{"formula": "Ca3Pt4Ge4", "space_group": "Immm", "property": "optical response and colour of a metal", "method": {"name": "r²SCAN", "program": "dft", "known_error": "In our tests on 21 metals, its reflectance near 633 nm missed the measured one by 4 percentage points in the median, but by 19 to 28 in copper, TiN and AuAl₂, and in an earlier test by 38 in VN."}, "notes": ["The spectrum is that of independent particles, without local fields or spin–orbit coupling. The free electrons' damping isn't calculated, but taken as 0.1 eV. The transitions between bands are smeared by 0.1 eV, and their lifetimes, which would smooth peaks and dips, are left out.", "A reflectance is a flat surface's at normal incidence, and the colour is that of its mirror reflection in daylight. They and ε are means over polarisations. The film is free-standing and has that mean ε, and the sunlight is AM1.5G. The sphere is far smaller than the wavelength, and a value for a range is a mean over photon energy.", "The lowest plasmon is taken as the first energy at which ε₁ rises through zero with an ε₂ under 2, or under 5 if that zero is sharp. The strongest peak of energy loss can lie far higher. Over 8 eV ε₁ often grazes zero, so the plasmon can be many eV wide, and another zero could have counted. Its energy hasn't been tested against measurement."], "values": {"unscreened_plasma_energy_of_free_electrons_eV": 4.11, "least_unscreened_plasma_energy_over_polarisations_eV": 2.69, "polarisation_of_plasmon_and_onset": "along b", "lowest_plasmon_eV": 14.61, "interband_onset_eV": null, "reflectance_percent": {"450 nm": 49, "550 nm": 53, "633 nm": 52, "650 nm": 52}, "permittivity_at_633_nm": {"ε1": -6.6, "ε2": 11}, "interband_ε2": {"0.5 eV": 53, "0.75 eV": 57, "1 eV": 27, "1.25 eV": 23, "1.5 eV": 18, "2 eV": 11, "3 eV": 6.8, "5 eV": 6.8}, "plasmonic_quality_−ε1/ε2_at_633_nm": 0.58, "colour_CIELAB": {"L*": 77, "a*": -2, "b*": 4, "C*": 4}, "sunlight_absorbed_by_an_opaque_piece_percent": 41, "daylight_through_a_10_nm_film_percent": 43, "width_of_hyperbolic_range_eV": 0.51, "absorption_of_a_small_sphere_in_water_um2_per_um3": {"400 to 700 nm": 25, "700 to 1350 nm": 9.1}, "mean_interband_ε2_from_800_to_2500_nm": 36}, "structure": {"cell": {"a": 4.248, "b": 4.242, "c": 24.767}, "sites": [["Ca", "2a", 0, 0, 0], ["Ca", "4j", 0.5, 0, 0.3556], ["Pt", "4i", 0, 0, 0.2474], ["Pt", "4j", 0.5, 0, 0.0975], ["Ge", "4i", 0, 0, 0.4511], ["Ge", "4j", 0.5, 0, 0.1952]], "relaxed_in": "r²SCAN", "starting_structure": "a calculated one from the Alexandria database"}, "ground_state": {"method": "r²SCAN", "program": "dft", "energy_above_hull_meV_per_atom": 15, "magnetic_order": "none"}, "notes_on_the_results": {"notes": ["The free electrons' plasma energy is 4.11 eV (4.5 along a, 4.9 along b and 2.7 along c). The plasmon is given for light polarised along b, where the crystal conducts best. That polarisation's ε₁ first rises through zero at 2.95 eV, but with an ε₂ of 6.3 that is too damped to count as a plasmon. The lowest zero that is sharp, or has little loss, is the plasmon at 14.61 eV.", "Up to 8 eV, the mean ε₂ of the transitions between bands has a local peak of 69 at 0.6 eV. For light polarised along b, the ε₂ of the transitions between bands is already over 1 at 0.3 eV, the lowest energy that is looked at, so no onset is given. A clear window, in which it stays under 1 just above the plasmon, is looked for only where the plasmon lies under 5 eV.", "At 633 nm, by axis, ε is 3.2 + 4.4i along a, −4.9 + 15i along b and −18 + 14i along c. Depending on the polarisation, it reflects 21% along a, 57% along b and 77% along c, a contrast of 56 points.", "Between 0.5 and 5 eV, a small sphere of it in water absorbs with its most prominent peak at 2.98 eV, where its cross-section for each volume is 48 μm² per μm³ and ε is −3.1 + 3.8i for the polarisation that absorbs most. The sphere's plasmon needs ε₁ near −3.5 and a small ε₂.", "From 2.08 eV to 2.59 eV the crystal is hyperbolic: ε₁ is negative for one polarisation and positive for another, and in both larger in size than ε₂. The loss matters least at 2.40 eV, where ε is 7.1 + 6.1i along a, −4.5 + 9.6i along b and −10 + 6.5i along c. Its lower end is set by the positive ε₁, and just beyond it ε is 4.5 + 4.6i along a. Its upper end is set by the positive ε₁, and just beyond it ε is 8.4 + 8.4i along a."]}, "run_times": {"this_property": ["r²SCAN single point with independent-particle optics (11 atoms, 256 k-points, 128-point k-mesh for the optics, 183 bands, k·p interpolation between the k-points): 3.3 min on 4 vCPUs (AMD EPYC)."]}}